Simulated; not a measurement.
{"material": "In(101) on ReB₂(11−20) (rhenium diboride structure)", "family": "metal films on borides", "design": {"metal": "In(101)", "substrate": "ReB2(11-20)"}, "interface": "In(101) on ReB₂(11−20) (rhenium diboride structure)", "metal_structure": "body-centred tetragonal", "model": "A clean film on a clean face, at 0 K. It is strained to a common cell with at least six of its atoms to a layer, and never to a smaller one or a multiple of that, even where the two lattices match, so it usually meets the face at many different sites. The work of adhesion is the work to part them, or twice the metal's surface energy if that is less. The contact angle follows from it by the Young–Dupré equation.", "method": "r²SCAN+rVV10 with PAW at 450 eV, in the DFT code. The learned potential PET-MAD searched for the face's reconstruction and the film's placing, and DFT relaxed the lowest that it found, with the ceramic's lower half held and the film's outer layers rigid. There is no dipole correction. Each material's crystal and surface energy, and an insulator's band edges, were calculated once beforehand, and aren't among this design's timed runs.", "check_against_measurements": {"summary": "The work of adhesion was compared with published wetting, mostly read at second hand (Samsonov 1973, Passerone 2006 and 2007, and others). Nearly all is of liquid drops, whose works were divided by 0.78, the median ratio of the liquids' measured tensions to the calculated surface energies. On 18 pairs, changes were 1.21 J/m² off, against 1.36 for predicting none. All 18 were calculated to wet fully, though 13 were measured at over 90°, perhaps on oxidised faces. Each value is then twice the metal's surface energy, whatever the substrate. With one disputed pair, Cu on TiB₂, the method is no better than predicting no change. The height is unchecked. Those pairs are all on TiB₂, ZrB₂ and HfB₂, so the other borides are unchecked, as are films of Sb, Bi and compounds.", "properties": {"work of adhesion": {"bar": "missed, with an error in a change of 1.21 J/m² where at most 0.45 was allowed, and 55% of signs right where 80% were needed", "least_change_taken_as_resolved": "1.3 J/m²"}}}, "known_limit": "The work to part is the strained film's, while the metal's surface energy is the unstrained one. The contact angle, the cap on the work of adhesion and any interface energy therefore mix the two, and may be biased where the strain changes the film's area by over 5%, as it does in this cell. The size of that bias wasn't calculated.", "caution": "Some of these results are doubtful; see the notes after them.", "work_of_adhesion_J_per_m2": 1.03, "work_to_part_J_per_m2": 2.57, "work_to_part_before_sides_relax_J_per_m2": 2.95, "work_to_part_by_PET_MAD_J_per_m2": 2.01, "given_back_as_sides_relax_J_per_m2": {"film": 0.22, "ceramic": 0.15}, "contact_angle_degrees": 0, "metal_surface_energy_J_per_m2": 0.52, "ceramic_surface_energy_mean_of_both_faces_J_per_m2": 4.25, "first_layer_above_highest_ceramic_atom_angstrom": 2.05, "first_layer_to_nearest_ceramic_atom": {"In–Re": {"least_angstrom": 2.73, "mean_angstrom": 2.86, "film_atoms": 11, "film_atoms_near_the_least": 11, "near_means_within_angstrom": 0.35}, "In–B": {"least_angstrom": 2.36, "mean_angstrom": 2.66, "film_atoms": 11, "film_atoms_near_the_least": 6, "near_means_within_angstrom": 0.35}}, "in_the_top_angstrom_of_a_cell_of_the_bare_face": "4 B and 2 Re", "area_angstrom2": 112.3, "film_principal_strains": [0.0581, 0.0154], "angle_as_laid_between_film_shortest_in_plane_bond_and_face_shortest_repeat_degrees": 36.6, "k_mesh": [3, 2, 1], "crystals": ["ReB₂ is indexed in P63/mmc, with a = 2.897 Å, c = 7.457 Å, as DFT relaxed it. It started from the Crystallography Open Database's entry 2310090, which PET-MAD relaxed first."], "structure_relaxed_by_PET_MAD": {"cell_angstrom": [[5.018, 7.457, 0.0], [-10.036, 7.457, 0.0], [0.0, 0.0, 28.158]], "elements": ["Re", "Re", "Re", "B", "B", "B", "B", "B", "B", "Re", "Re", "Re", "B", "B", "B", "B", "B", "B", "Re", "Re", "Re", "B", "B", "B", "B", "B", "B", "Re", "Re", "Re", "B", "B", "B", "B", "B", "B", "Re", "Re", "Re", "Re", "Re", "Re", "B", "B", "B", "B", "B", "B", "B", "B", "B", "B", "B", "B", "Re", "Re", "Re", "Re", "Re", "Re", "B", "B", "B", "B", "B", "B", "B", "B", "B", "B", "B", "B", "Re", "Re", "Re", "Re", "Re", "Re", "B", "B", "B", "B", "B", "B", "B", "B", "B", "B", "B", "B", "Re", "Re", "Re", "B", "B", "B", "B", "B", "B", "Re", "Re", "Re", "B", "B", "B", "B", "B", "B", "In", "In", "In", "In", "In", "In", "In", "In", "In", "In", "In", "In", "In", "In", "In", "In", "In", "In", "In", "In", "In", "In", "In", "In", "In", "In", "In", "In", "In", "In", "In", "In", "In", "In", "In", "In", "In", "In", "In", "In", "In", "In", "In", "In"], "positions_angstrom": [[-4.295, 9.321, 5.593], [0.723, 1.864, 5.593], [0.723, 9.321, 5.593], [-4.233, 11.488, 5.5], [0.785, 4.031, 5.5], [-4.233, 4.031, 5.5], [-9.252, 7.153, 5.502], [0.784, 7.153, 5.502], [-4.234, 7.153, 5.502], [-5.743, 5.593, 5.593], [-5.743, 13.05, 5.593], [-0.725, 5.593, 5.593], [-0.785, 10.882, 5.503], [-5.803, 10.882, 5.503], [-0.785, 3.425, 5.503], [-0.786, 7.759, 5.501], [-5.804, 7.759, 5.501], [4.232, 7.759, 5.501], [-1.678, 9.321, 6.836], [-6.696, 9.321, 6.836], [-1.678, 1.864, 6.836], [-1.697, 11.545, 6.856], [-6.715, 11.545, 6.856], [-1.697, 4.088, 6.856], [-6.715, 7.097, 6.856], [3.321, 7.097, 6.856], [-1.697, 7.097, 6.856], [-3.342, 13.049, 6.836], [1.677, 5.592, 6.836], [-3.342, 5.592, 6.836], [-3.322, 10.826, 6.855], [1.696, 3.369, 6.855], [-3.322, 3.369, 6.855], [-3.322, 7.816, 6.855], [-8.341, 7.816, 6.855], [1.696, 7.816, 6.855], [-5.854, 5.593, 8.323], [-5.854, 13.05, 8.323], [-0.836, 5.593, 8.323], [-4.182, 9.321, 8.323], [0.836, 1.864, 8.323], [0.836, 9.321, 8.323], [-0.836, 10.827, 8.323], [-5.854, 10.827, 8.323], [-0.836, 3.37, 8.323], [-4.182, 11.544, 8.323], [0.836, 4.087, 8.323], [-4.182, 4.087, 8.323], [-9.2, 7.098, 8.323], [0.836, 7.098, 8.323], [-4.182, 7.098, 8.323], [-0.836, 7.815, 8.323], [-5.854, 7.815, 8.323], [4.182, 7.815, 8.323], [-3.335, 13.05, 9.756], [1.68, 5.592, 9.757], [-3.34, 5.588, 9.743], [-1.682, 9.319, 9.756], [-6.694, 9.323, 9.75], [-1.677, 1.863, 9.762], [-3.345, 10.835, 9.768], [1.678, 3.377, 9.764], [-3.345, 3.372, 9.766], [-1.674, 11.536, 9.767], [-6.692, 11.541, 9.767], [-1.679, 4.079, 9.762], [-6.692, 7.105, 9.764], [3.341, 7.106, 9.765], [-1.68, 7.102, 9.758], [-3.345, 7.81, 9.759], [-8.358, 7.813, 9.758], [1.677, 7.808, 9.763], [-5.84, 5.582, 11.22], [-5.848, 13.056, 11.224], [-0.83, 5.586, 11.207], [-4.19, 9.326, 11.222], [0.836, 1.867, 11.213], [0.834, 9.311, 11.221], [-0.835, 10.807, 11.23], [-5.85, 10.846, 11.232], [-0.836, 3.365, 11.216], [-4.181, 11.56, 11.228], [0.841, 4.088, 11.215], [-4.187, 4.063, 11.226], [-9.196, 7.102, 11.206], [0.84, 7.093, 11.217], [-4.185, 7.1, 11.201], [-0.837, 7.81, 11.204], [-5.849, 7.815, 11.208], [4.179, 7.82, 11.222], [-1.748, 9.285, 12.611], [-6.712, 9.348, 12.606], [-1.68, 1.868, 12.651], [-1.721, 11.502, 12.58], [-6.732, 11.548, 12.597], [-1.741, 4.064, 12.575], [-6.719, 7.148, 12.6], [3.289, 7.101, 12.596], [-1.744, 7.095, 12.562], [-3.26, 13.082, 12.602], [1.678, 5.584, 12.646], [-3.314, 5.567, 12.58], [-3.298, 10.864, 12.585], [1.746, 3.388, 12.581], [-3.304, 3.363, 12.597], [-3.303, 7.758, 12.578], [-8.282, 7.812, 12.56], [1.729, 7.807, 12.592], [2.075, 9.384, 15.128], [2.377, 13.056, 15.229], [-0.621, 13.218, 14.219], [-4.916, 15.115, 14.317], [4.919, 14.72, 14.313], [0.651, 16.542, 14.262], [-2.43, 16.809, 15.245], [-5.023, 18.656, 14.322], [-0.923, 10.314, 15.031], [-4.444, 12.031, 14.863], [-2.224, 20.536, 15.167], [-0.26, 8.907, 17.527], [-0.73, 12.485, 17.221], [-4.008, 14.225, 17.221], [-7.08, 15.075, 17.477], [1.774, 15.336, 17.008], [-1.182, 15.55, 17.555], [-4.749, 17.563, 17.22], [2.279, 11.217, 17.524], [1.528, 18.337, 17.375], [-1.695, 18.907, 17.534], [-5.011, 20.717, 17.162], [1.006, 7.342, 19.959], [0.55, 10.732, 19.959], [-2.643, 12.088, 19.959], [-5.837, 13.443, 19.959], [3.287, 12.766, 19.959], [0.094, 14.121, 19.959], [-3.1, 15.477, 19.959], [-6.293, 16.833, 19.959], [2.831, 16.155, 19.959], [-0.362, 17.511, 19.959], [-3.556, 18.867, 19.959], [1.648, 9.304, 22.658], [1.192, 12.693, 22.658], [-2.001, 14.049, 22.658], [-5.195, 15.405, 22.658], [3.929, 14.727, 22.658], [0.736, 16.083, 22.658], [-2.457, 17.439, 22.658], [-5.651, 18.794, 22.658], [-1.545, 10.66, 22.658], [-4.738, 12.015, 22.658], [-2.914, 20.828, 22.658]]}, "structure_relaxed_by_DFT": {"cell_angstrom": [[5.018, 7.457, 0.0], [-10.036, 7.457, 0.0], [0.0, 0.0, 28.158]], "elements": ["Re", "Re", "Re", "B", "B", "B", "B", "B", "B", "Re", "Re", "Re", "B", "B", "B", "B", "B", "B", "Re", "Re", "Re", "B", "B", "B", "B", "B", "B", "Re", "Re", "Re", "B", "B", "B", "B", "B", "B", "Re", "Re", "Re", "Re", "Re", "Re", "B", "B", "B", "B", "B", "B", "B", "B", "B", "B", "B", "B", "Re", "Re", "Re", "Re", "Re", "Re", "B", "B", "B", "B", "B", "B", "B", "B", "B", "B", "B", "B", "Re", "Re", "Re", "Re", "Re", "Re", "B", "B", "B", "B", "B", "B", "B", "B", "B", "B", "B", "B", "Re", "Re", "Re", "B", "B", "B", "B", "B", "B", "Re", "Re", "Re", "B", "B", "B", "B", "B", "B", "In", "In", "In", "In", "In", "In", "In", "In", "In", "In", "In", "In", "In", "In", "In", "In", "In", "In", "In", "In", "In", "In", "In", "In", "In", "In", "In", "In", "In", "In", "In", "In", "In", "In", "In", "In", "In", "In", "In", "In", "In", "In", "In", "In"], "positions_angstrom": [[-4.295, 9.321, 5.593], [0.723, 1.864, 5.593], [0.723, 9.321, 5.593], [-4.233, 11.488, 5.5], [0.785, 4.031, 5.5], [-4.233, 4.031, 5.5], [-9.252, 7.153, 5.502], [0.784, 7.153, 5.502], [-4.234, 7.153, 5.502], [-5.743, 5.593, 5.593], [-5.743, 13.05, 5.593], [-0.725, 5.593, 5.593], [-0.785, 10.882, 5.503], [-5.803, 10.882, 5.503], [-0.785, 3.425, 5.503], [-0.786, 7.759, 5.501], [-5.804, 7.759, 5.501], [4.232, 7.759, 5.501], [-1.678, 9.321, 6.836], [-6.696, 9.321, 6.836], [-1.678, 1.864, 6.836], [-1.697, 11.545, 6.856], [-6.715, 11.545, 6.856], [-1.697, 4.088, 6.856], [-6.715, 7.097, 6.856], [3.321, 7.097, 6.856], [-1.697, 7.097, 6.856], [-3.342, 13.049, 6.836], [1.677, 5.592, 6.836], [-3.342, 5.592, 6.836], [-3.322, 10.826, 6.855], [1.696, 3.369, 6.855], [-3.322, 3.369, 6.855], [-3.322, 7.816, 6.855], [-8.341, 7.816, 6.855], [1.696, 7.816, 6.855], [-5.854, 5.593, 8.323], [-5.854, 13.05, 8.323], [-0.836, 5.593, 8.323], [-4.182, 9.321, 8.323], [0.836, 1.864, 8.323], [0.836, 9.321, 8.323], [-0.836, 10.827, 8.323], [-5.854, 10.827, 8.323], [-0.836, 3.37, 8.323], [-4.182, 11.544, 8.323], [0.836, 4.087, 8.323], [-4.182, 4.087, 8.323], [-9.2, 7.098, 8.323], [0.836, 7.098, 8.323], [-4.182, 7.098, 8.323], [-0.836, 7.815, 8.323], [-5.854, 7.815, 8.323], [4.182, 7.815, 8.323], [-3.347, 13.052, 9.761], [1.675, 5.591, 9.758], [-3.343, 5.588, 9.744], [-1.674, 9.32, 9.755], [-6.695, 9.322, 9.762], [-1.673, 1.864, 9.765], [-3.343, 10.828, 9.76], [1.677, 3.368, 9.764], [-3.344, 3.366, 9.763], [-1.672, 11.54, 9.768], [-6.694, 11.548, 9.764], [-1.677, 4.082, 9.759], [-6.694, 7.102, 9.766], [3.345, 7.099, 9.768], [-1.677, 7.095, 9.753], [-3.34, 7.811, 9.754], [-8.363, 7.819, 9.766], [1.679, 7.816, 9.762], [-5.836, 5.583, 11.214], [-5.846, 13.062, 11.231], [-0.82, 5.586, 11.204], [-4.2, 9.329, 11.206], [0.829, 1.866, 11.23], [0.823, 9.312, 11.226], [-0.83, 10.799, 11.229], [-5.846, 10.831, 11.206], [-0.822, 3.354, 11.207], [-4.195, 11.565, 11.2], [0.828, 4.096, 11.202], [-4.2, 4.075, 11.207], [-9.205, 7.091, 11.21], [0.824, 7.085, 11.194], [-4.203, 7.086, 11.186], [-0.824, 7.817, 11.189], [-5.842, 7.826, 11.218], [4.191, 7.835, 11.219], [-1.751, 9.265, 12.592], [-6.686, 9.359, 12.622], [-1.703, 1.874, 12.64], [-1.723, 11.485, 12.615], [-6.737, 11.553, 12.621], [-1.728, 4.084, 12.586], [-6.727, 7.145, 12.612], [3.283, 7.114, 12.617], [-1.722, 7.079, 12.573], [-3.267, 13.061, 12.587], [1.669, 5.604, 12.616], [-3.318, 5.564, 12.56], [-3.315, 10.858, 12.585], [1.735, 3.392, 12.602], [-3.306, 3.389, 12.61], [-3.288, 7.753, 12.542], [-8.301, 7.813, 12.61], [1.708, 7.807, 12.596], [2.148, 9.464, 15.15], [2.538, 13.192, 15.151], [-0.63, 13.103, 14.188], [-4.986, 14.797, 14.313], [4.985, 14.879, 14.294], [0.635, 16.213, 14.38], [-2.802, 16.674, 15.145], [-5.036, 18.68, 14.295], [-1.338, 10.283, 15.092], [-4.982, 11.618, 14.362], [-2.347, 20.633, 15.207], [-0.049, 8.802, 17.279], [-0.831, 12.517, 17.126], [-3.853, 14.039, 17.092], [-6.869, 15.071, 17.359], [1.867, 15.301, 17.107], [-1.16, 15.592, 17.326], [-4.869, 17.554, 17.152], [2.098, 11.406, 17.359], [1.342, 18.418, 17.074], [-1.743, 18.708, 17.312], [-4.923, 20.631, 17.087], [1.029, 7.378, 19.756], [0.573, 10.768, 19.756], [-2.62, 12.123, 19.756], [-5.814, 13.479, 19.756], [3.31, 12.801, 19.756], [0.117, 14.157, 19.756], [-3.076, 15.513, 19.756], [-6.27, 16.869, 19.756], [2.854, 16.191, 19.756], [-0.339, 17.547, 19.756], [-3.533, 18.902, 19.756], [1.672, 9.34, 22.455], [1.215, 12.729, 22.455], [-1.978, 14.085, 22.455], [-5.171, 15.441, 22.455], [3.953, 14.763, 22.455], [0.759, 16.119, 22.455], [-2.434, 17.474, 22.455], [-5.628, 18.83, 22.455], [-1.522, 10.695, 22.455], [-4.715, 12.051, 22.455], [-2.89, 20.864, 22.455]]}, "work_of_adhesion_is_capped": "The calculated work to part is larger than the metal's own work of cohesion, so the work of adhesion is the latter. The work to part is the interface's, and a margin of under about 0.1 J/m² doesn't settle which would break first.", "notes_on_the_results": {"warnings": ["The first layer's atoms have moved sideways against one another by 0.7 Å in rms, so that layer has turned or rearranged under the rest of the film, and the results are for that structure. In PET-MAD this placing takes 2.01 J/m² to part, against a median of 1.94 for all 16."]}, "run_times": ["search of a film's placings with PET-MAD (152 atoms): 246 s on 16 vCPUs (AMD EPYC).", "r²SCAN+rVV10 relaxation of a slab, 5 runs (44 to 152 atoms): 71 to 622 s each on 16 vCPUs (AMD EPYC, Intel Xeon)."]}